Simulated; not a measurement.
{"formula": "CdZnCo2F8", "space_group": "Cmmm", "property": "effective masses", "method": {"name": "r²SCAN+U without spin–orbit coupling or phonons, as the bare bands' conductivity masses, averaged over each edge's carriers at 300 K", "program": "The DFT code and BoltzTraP2 26.3.1"}, "notes": ["A carrier's mass is the harmonic mean over directions.", "The distance to the next band is the least at one k-point, among the states within 0.1 eV of the edge.", "The masses are averaged over magnetic domains.", "The moments are held in their order, which a real crystal may have lost at 300 K. Another order, even of nearly the same energy, can halve or double a heavy mass.", "Values are capped at 50 mₑ. A heavier mass is only rough, and the interpolation's noise can make it far too light.", "These masses can depend strongly on the U, and with the same U two codes differed by a quarter in one of our tests. Real carriers in such a crystal may hop as small polarons, which are left out.", "The remaining notes are on the crystal's structure and ground state.", "In our tests on five chlorides and bromides, the gap in r²SCAN with a U was up to 1.5 eV too narrow. We have tested no fluoride, whose gap may be several eV too narrow.", "r²SCAN+U can choose the wrong magnetic order, or give one to a crystal that really has none."], "caution": "Some of these results are doubtful; see the notes after them.", "values": {"electron_mass_mₑ": 0.5, "electron_masses_by_direction_mₑ": {"along c": 0.48, "along b": 0.5, "along a": 0.52}, "electron_density_of_states_mass_mₑ": 0.49, "effective_density_of_conduction_states_at_300_K_per_cm3": 8.6e+18, "distance_to_the_next_conduction_band_of_its_spin_eV": 0.69, "hole_mass_mₑ": "over 50", "hole_masses_by_direction_mₑ": {"along a": 37, "along b": "over 50", "along c": "over 50"}, "hole_density_of_states_mass_mₑ": 25, "effective_density_of_valence_states_at_300_K_per_cm3": 3.2e+21, "distance_to_the_next_valence_band_of_its_spin_eV": 0.0}, "structure": {"cell": {"a": 6.763, "b": 6.813, "c": 6.508}, "sites": [["Cd", "2a", 0, 0, 0], ["Zn", "2d", 0, 0, 0.5], ["Co", "4l", 0, 0.5, 0.258], ["F", "4i", 0, 0.3202, 0], ["F", "4j", 0, 0.3029, 0.5], ["F", "8o", 0.2022, 0, 0.2697]], "relaxed_in": "r²SCAN+U (U = 2.3 eV on Co)", "starting_structure": "a calculated one from the Alexandria database"}, "ground_state": {"method": "r²SCAN+U", "program": "dft", "energy_above_hull_meV_per_atom": 23, "magnetic_order": "antiferromagnetic"}, "notes_on_the_results": {"notes": ["Holes: 37.2 mₑ along a, 59 along b and 78 along c, with a harmonic mean of 53. Their density-of-states mass, with all bands and valleys, is 25.2 mₑ. At the edge's own wavevector, the next band of its spin lies 0.04 eV lower. Among the states within 0.1 eV of the edge, that vertical distance falls to zero.", "The magnetic cell is twice as large as the crystal's primitive cell. That folds the bands, so the next band can be the same one, brought from another wavevector."], "on_the_method": {"known_error": "We have no test on magnets or on bands as narrow as its holes', whose masses depend strongly on the functional and the U, and whose real carriers often hop as small polarons."}}, "run_times": {"this_property": ["r²SCAN+U single point with band energies, 5 runs (24 atoms, 128 k-points, spin-polarised): from 21 s (bands at 99 k-points) to 2.3 min (bands at 320 k-points) on 16 vCPUs, summing to 5.2 min.", "BoltzTraP2, band interpolation and Boltzmann transport (24 atoms, 10 bands, 258 irreducible k-points): 6 s on 4 vCPUs (Intel Xeon).", "Together these used 84 vCPU-minutes."]}}